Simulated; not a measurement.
{"material": "amorphous Sb₃₁As₁₆Te₅₃", "family": "selector and phase-change alloys", "design": {"base": "Te", "second": "As", "second_percent": 16, "third": "Sb", "third_percent": 31, "fourth": null, "fourth_percent": 0}, "nominal_atomic_percent": {"As": 16.0, "Sb": 31.0, "Te": 53.0}, "method": "One cell of this glass, which learned potentials quenched from the melt and DFT then relaxed. One cell's values scatter about the glass's. The melts were cooled under a load, which was chosen to bring six trial glasses near their measured densities. So fast a quench leaves more disorder than a real glass has, and the composition may really crystallise or unmix. VASP then calculated the cells in r²SCAN+rVV10 at one k-point, without spin. A cell counts as relaxed if no force is over 0.15 eV/Å. A learned potential proposes how the ions follow a strain or a field, and directions in which it slides are pinned. That can leave one cell's modulus a fifth too high. The moduli are Voigt's averages, an upper bound. Neighbours are counted within 0.4 Å of the sum of their covalent radii but not across four-membered rings, and their means are over the atoms. The mean bond length averages each kind of bond's median. The formation energy is from the elements' crystals and molecules, whose runs had their own cutoff and k-meshes, with no correction. The electrons' responses are plain r²SCAN's. The spectrum is of independent electrons on a finer mesh, with the empty bands raised by HSE06's shift. Tauc's line is fitted where α is 100,000 to 400,000 per cm. The index is at 1550 nm, from that spectrum alone. The index leaves out the defects' absorption, below the Tauc gap or under 0.25 eV in r²SCAN. A nearly gapless cell's index can be a fifth from the others'.", "check_against_measurements": {"summary": "Against measurements on chalcogenide films and glasses, this method's mean error, and its root-mean-square error in a change, were: density 3% low and 4% (32 cases, and 1 with no value); Young's modulus 14% low and 20% (32 cases); index 7% high and 11% (18 cases); dielectric constant κ 4% high and 24% (8 cases, and 2 with no value); Tauc gap 22% low and 29% (27 cases). Over amorphous materials of all sorts, they were 1% high and 2% for 50 bond lengths, and 1% high and 13% for 53 coordination numbers. Between like materials the Tauc gap did no better than predicting no change. There were too few cases to judge dielectric constant κ. No formation energy or thermal conductivity was compared.", "properties": {"density": {"bar": "met", "least_change_taken_as_resolved": "10%"}, "Young's modulus": {"bar": "missed, with an error in a change of 20%, against a bar of 13% and 44% for predicting no change", "least_change_taken_as_resolved": "22%"}, "refractive index": {"bar": "missed, with an error in a change of 11%, against a bar of 3.5% and 22% for predicting no change", "least_change_taken_as_resolved": "13%"}, "mean bond length": {"bar": "missed, with an error in a change of 2.7% among films, against a bar of 2% and 22% for predicting no change", "least_change_taken_as_resolved": "4%"}, "mean coordination number": {"bar": "missed, with an error in a change of 13% (15% among films), against a bar of 10% and 69% for predicting no change", "least_change_taken_as_resolved": "17%"}}, "failed": {"Tauc gap, between like materials": "an error in a change of 29%, against a bar of 9% and 24% for predicting no change"}}, "atoms_in_the_cell": {"As": 16, "Sb": 30, "Te": 52}, "density_g_per_cm3": 5.794, "youngs_modulus_gpa": 22.072, "mean_coordination": 2.694, "mean_bond_length_angstrom": 2.823, "formation_energy_ev_per_atom": 0.033, "refractive_index": 5.109, "tauc_gap_ev": 0.582, "bulk_modulus_gpa": 19.421, "shear_modulus_gpa": 8.421, "hse06_gap_between_levels_at_gamma_ev": 0.575, "failures": ["It gave no response to a field. The electrons didn't reach self-consistency."], "structure_from_the_learned_potential": {"cubic_cell_side_angstrom": 14.769, "positions_angstrom": {"As": [[7.149, 4.281, 12.421], [1.084, 3.499, 7.563], [2.866, 2.903, 9.176], [6.158, 6.314, 6.081], [10.535, 7.288, 11.292], [10.083, 12.487, 5.129], [7.225, 4.113, 6.137], [10.195, 6.465, 13.588], [13.677, 12.811, 4.017], [11.427, 12.713, 3.085], [13.166, 9.572, 13.297], [11.447, 9.596, 11.51], [5.708, 12.889, 14.246], [4.366, 5.398, 7.461], [10.963, 10.219, 5.542], [8.217, 8.213, 11.188]], "Sb": [[13.192, 1.613, 9.91], [4.711, 5.89, 3.604], [4.548, 14.733, 11.291], [11.134, 5.717, 5.477], [8.478, 4.299, 8.59], [3.348, 11.325, 7.396], [14.211, 9.608, 8.146], [4.432, 12.014, 1.715], [9.036, 10.413, 12.595], [2.351, 7.167, 9.559], [3.318, 2.82, 1.764], [0.476, 6.219, 5.358], [7.956, 14.128, 8.786], [12.401, 3.144, 13.705], [4.701, 9.138, 0.914], [4.764, 2.656, 7.24], [2.115, 14.618, 5.106], [6.826, 7.971, 8.36], [11.315, 0.559, 2.37], [10.665, 10.038, 8.21], [6.327, 12.455, 3.85], [1.513, 3.297, 12.064], [0.092, 14.481, 0.554], [1.715, 10.727, 11.512], [10.216, 1.827, 5.266], [2.412, 0.276, 9.332], [7.138, 2.956, 0.06], [12.96, 5.506, 1.974], [1.445, 6.647, 14.679], [7.982, 8.629, 4.392]], "Te": [[13.243, 6.903, 7.268], [3.987, 5.702, 0.715], [2.07, 9.428, 14.506], [5.478, 9.768, 5.183], [10.851, 3.636, 1.256], [8.957, 4.199, 4.081], [5.621, 3.054, 3.321], [12.143, 14.728, 14.402], [13.97, 11.95, 12.497], [7.723, 0.693, 5.653], [2.523, 3.173, 5.322], [0.453, 7.676, 2.879], [9.955, 13.96, 10.876], [8.348, 10.887, 2.681], [14.675, 11.864, 1.724], [3.271, 8.606, 3.666], [11.964, 10.41, 0.741], [6.811, 1.932, 9.531], [2.151, 11.742, 4.83], [5.891, 10.461, 13.313], [5.942, 12.604, 10.095], [10.934, 3.143, 7.674], [11.293, 7.451, 3.181], [7.881, 14.742, 2.627], [6.989, 6.866, 13.117], [1.064, 12.091, 8.94], [0.337, 3.172, 14.746], [14.113, 1.092, 2.927], [14.484, 1.251, 7.382], [3.067, 14.725, 2.444], [4.338, 14.206, 6.868], [11.724, 13.969, 6.633], [9.632, 8.817, 0.113], [4.16, 9.181, 10.249], [14.084, 4.248, 10.525], [0.371, 0.335, 11.511], [8.386, 13.394, 0.072], [13.529, 10.371, 5.111], [1.841, 8.652, 6.919], [8.068, 10.943, 7.806], [12.822, 6.184, 13.719], [5.723, 5.604, 9.7], [9.49, 7.102, 7.793], [11.843, 12.702, 9.153], [9.658, 3.853, 11.85], [4.624, 1.82, 14.217], [2.863, 5.873, 12.239], [7.028, 6.928, 2.329], [13.362, 4.061, 4.586], [2.923, 13.072, 12.963], [14.73, 8.229, 10.688], [8.723, 1.063, 13.304]]}}, "structure_relaxed_by_dft": {"cubic_cell_side_angstrom": 14.876, "positions_angstrom": {"As": [[6.831, 4.298, 12.395], [1.053, 3.556, 7.717], [2.896, 3.004, 9.32], [6.408, 6.193, 5.901], [10.58, 7.254, 11.343], [10.241, 12.55, 5.137], [7.25, 3.944, 5.946], [10.23, 6.546, 13.699], [13.832, 12.741, 3.969], [11.557, 12.771, 3.063], [13.212, 9.702, 13.192], [11.442, 9.584, 11.435], [5.803, 12.894, 14.379], [4.573, 5.581, 7.409], [11.039, 10.214, 5.407], [8.226, 8.156, 11.482]], "Sb": [[13.252, 1.552, 10.027], [4.998, 5.894, 3.563], [4.657, 14.834, 11.422], [11.09, 5.846, 5.503], [8.38, 4.232, 8.701], [3.466, 11.507, 7.377], [14.314, 9.794, 8.08], [4.481, 12.11, 1.761], [9.097, 10.487, 12.617], [2.395, 7.376, 9.544], [3.166, 2.924, 1.808], [0.425, 6.058, 5.582], [8.38, 13.97, 8.956], [12.461, 3.206, 13.73], [4.825, 9.296, 1.12], [4.774, 2.787, 7.371], [2.099, 14.837, 5.285], [6.926, 8.554, 9.074], [11.428, 0.565, 2.46], [10.788, 10.083, 8.129], [6.416, 12.453, 3.897], [1.506, 3.256, 12.154], [0.08, 14.737, 0.654], [1.668, 10.939, 11.56], [10.378, 1.726, 5.456], [2.518, 0.323, 9.427], [6.934, 2.864, 14.727], [13.009, 5.496, 1.977], [1.76, 6.661, 14.588], [8.086, 8.628, 4.466]], "Te": [[13.183, 7.117, 7.241], [4.256, 5.667, 0.568], [2.259, 9.443, 14.704], [5.613, 9.734, 5.327], [10.911, 3.694, 1.195], [9.123, 3.97, 4.043], [5.458, 2.955, 3.477], [12.193, 0.093, 14.589], [13.918, 12.112, 12.402], [7.83, 0.608, 5.833], [2.429, 3.271, 5.429], [0.773, 7.213, 2.968], [10.312, 13.494, 11.08], [8.474, 10.905, 2.76], [14.716, 11.955, 1.562], [3.31, 8.456, 3.834], [12.063, 10.534, 0.622], [6.625, 2.139, 9.588], [2.268, 11.948, 4.83], [6.025, 10.422, 13.528], [6.11, 12.738, 10.187], [10.93, 3.162, 7.836], [11.364, 7.472, 3.142], [7.891, 14.85, 2.858], [6.753, 6.853, 13.353], [1.154, 12.249, 8.962], [0.238, 3.248, 14.834], [14.198, 1.085, 3.084], [14.551, 1.332, 7.493], [2.858, 0.143, 2.573], [4.425, 14.396, 6.962], [11.824, 13.991, 6.786], [9.682, 8.908, 0.054], [4.123, 9.481, 10.266], [14.135, 4.202, 10.662], [0.434, 0.366, 11.584], [8.371, 13.57, 0.177], [13.615, 10.272, 4.982], [1.809, 8.762, 6.88], [8.291, 11.376, 7.696], [12.849, 6.293, 13.858], [5.835, 5.967, 9.683], [9.43, 7.524, 7.905], [12.423, 12.884, 9.365], [9.336, 3.958, 11.676], [4.323, 1.785, 14.311], [2.969, 5.854, 12.135], [7.316, 6.925, 2.323], [13.234, 4.102, 4.691], [3.015, 13.139, 12.989], [14.851, 8.368, 10.628], [8.487, 0.926, 13.297]]}}, "run_times": ["melt and quench on a learned NEP in LAMMPS, and an anneal on PET-MAD-S 1.6, 6 runs (98 to 102 atoms): 1,042 to 1,368 s each on 4 vCPUs (AMD EPYC).", "r²SCAN+rVV10 relaxation in VASP, 6 runs (98 to 102 atoms): 749 to 1,853 s each on 16 vCPUs (AMD EPYC, Intel Xeon).", "r²SCAN response to a field in VASP, with no result, 3 runs: 125 to 5,120 s each on 16 vCPUs (AMD EPYC, Intel Xeon).", "r²SCAN+rVV10 elastic constants in VASP, 4 runs (98 to 102 atoms): 1,021 to 1,779 s each on 16 vCPUs (AMD EPYC).", "HSE06 levels in VASP, 4 runs (98 to 102 atoms): 179 to 278 s each on 16 vCPUs (AMD EPYC, Intel Xeon).", "r²SCAN optical spectrum in VASP, 4 runs (98 to 102 atoms): 513 to 777 s each on 16 vCPUs (AMD EPYC, Intel Xeon).", "r²SCAN response to a field in VASP (98 atoms): 5,618 s on 16 vCPUs (AMD EPYC).", "r²SCAN+rVV10 elastic constants in VASP, with no result, 2 runs: 1,196 to 1,338 s each on 16 vCPUs (AMD EPYC)."]}